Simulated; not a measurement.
{"formula": "LaMnCrO6", "space_group": "P-31c", "property": "infrared spectrum", "method": {"name": "r²SCAN+U (U = 1.7 eV on Mn and 1 eV on Cr), from the harmonic vibrations at Γ and the Born charges, with those charges from Berry phases, and with the electronic permittivity in HSE06", "program": "dft", "known_error": "In our tests of r²SCAN on 200 measured infrared and Raman lines of 41 crystals, half of the frequencies were within 1.6% and nine in ten within 7%, soft ones worst, but no intensity was compared with a measurement; none of those tests was on a magnet."}, "notes": ["In our tests HSE06's electronic permittivity was 5% below the measured one in MnO, and 7 to 25% below PBEsol+U's in four oxides.", "By symmetry, the optical modes are 3A1g + 8Eg, seen in Raman spectra alone; 5A2u + 9Eu, seen in infrared spectra alone; and 4A1u + 5A2g, seen in neither.", "Only a few kinds of bond are examined in naming a mode's motion, so it may also stretch others.", "The lines are at their harmonic, transverse frequencies. Stability away from Γ wasn't calculated. Intensities are areas, averaged over directions and for a mole of the formula as it's written. A relative one has the largest as 100, and is null where symmetry forbids the line. Brackets give the direction of the field that is absorbed. Only the main shares of the kinetic energy are given.", "The remaining notes are on the crystal's structure and ground state.", "In our tests on oxides, the gap in r²SCAN with a U missed measured ones by 0.5 eV on average, and was about as often too wide as too narrow.", "r²SCAN+U can choose the wrong magnetic order, or give one to a crystal that really has none."], "structure": {"cell": {"a": 4.962, "c": 10.302}, "sites": [["La", "2b", 0, 0, 0], ["Mn", "2c", "1/3", "2/3", 0.25], ["Cr", "2d", "2/3", "1/3", 0.25], ["O", "12i", 0.0031, 0.3865, 0.6477]], "relaxed_in": "r²SCAN+U (U = 1.7 eV on Mn and 1 eV on Cr)", "starting_structure": "a calculated one from the Open Quantum Materials Database"}, "values": {"infrared_active_lines": 14, "strongest_line_cm-1": 445, "its_intensity_km_per_mol": 3412, "total_intensity_km_per_mol": 11476, "highest_polar_longitudinal_frequency_cm-1": 741, "lines": [{"frequency_cm-1": 79, "symmetry": "Eu (⊥ c)", "relative_intensity": 2, "raman_active": false, "kinetic_energy": "La 97%"}, {"frequency_cm-1": 87, "symmetry": "Eg", "relative_intensity": null, "raman_active": true, "kinetic_energy": "O 48%, Mn 29%, Cr 23%"}, {"frequency_cm-1": 108, "symmetry": "Eu (⊥ c)", "relative_intensity": 18, "raman_active": false, "kinetic_energy": "La 60%, O 23%"}, {"frequency_cm-1": 111, "symmetry": "A2u (∥ c)", "relative_intensity": 10, "raman_active": false, "kinetic_energy": "La 46%, O 41%"}, {"frequency_cm-1": 141, "symmetry": "A2g", "relative_intensity": null, "raman_active": false, "kinetic_energy": "O 57%, Mn 22%, Cr 21%"}, {"frequency_cm-1": 175, "symmetry": "A1u", "relative_intensity": null, "raman_active": false, "kinetic_energy": "La 93%"}, {"frequency_cm-1": 204, "symmetry": "Eu (⊥ c)", "relative_intensity": 0, "raman_active": false, "kinetic_energy": "O 97%"}, {"frequency_cm-1": 217, "symmetry": "A2u (∥ c)", "relative_intensity": 4, "raman_active": false, "kinetic_energy": "Mn 42%, Cr 39%, O 19%"}, {"frequency_cm-1": 224, "symmetry": "A2g", "relative_intensity": null, "raman_active": false, "kinetic_energy": "Cr 50%, Mn 47%"}, {"frequency_cm-1": 234, "symmetry": "Eg", "relative_intensity": null, "raman_active": true, "kinetic_energy": "O 96%"}, {"frequency_cm-1": 262, "symmetry": "A2u (∥ c)", "relative_intensity": 10, "raman_active": false, "kinetic_energy": "O 65%, Cr 22%"}, {"frequency_cm-1": 280, "symmetry": "A1u", "relative_intensity": null, "raman_active": false, "kinetic_energy": "O 94%"}, {"frequency_cm-1": 306, "symmetry": "A2g", "relative_intensity": null, "raman_active": false, "kinetic_energy": "O 77%"}, {"frequency_cm-1": 311, "symmetry": "A1g", "relative_intensity": null, "raman_active": true, "kinetic_energy": "O 100%"}, {"frequency_cm-1": 315, "symmetry": "Eu (⊥ c)", "relative_intensity": 0, "raman_active": false, "kinetic_energy": "O 77%, Mn 17%"}, {"frequency_cm-1": 346, "symmetry": "Eu (⊥ c)", "relative_intensity": 61, "raman_active": false, "kinetic_energy": "Cr 50%, O 49%"}, {"frequency_cm-1": 347, "symmetry": "Eg", "relative_intensity": null, "raman_active": true, "kinetic_energy": "O 79%, Mn 20%"}, {"frequency_cm-1": 355, "symmetry": "Eg", "relative_intensity": null, "raman_active": true, "kinetic_energy": "Cr 53%, O 39%", "motion": "stretches Cr–O"}, {"frequency_cm-1": 445, "symmetry": "Eu (⊥ c)", "relative_intensity": 100, "raman_active": false, "kinetic_energy": "O 50%, Mn 48%"}, {"frequency_cm-1": 462, "symmetry": "Eg", "relative_intensity": null, "raman_active": true, "kinetic_energy": "O 64%, Mn 35%"}, {"frequency_cm-1": 480, "symmetry": "Eu (⊥ c)", "relative_intensity": 69, "raman_active": false, "kinetic_energy": "O 85%, Cr 15%"}, {"frequency_cm-1": 486, "symmetry": "Eg", "relative_intensity": null, "raman_active": true, "kinetic_energy": "O 84%, Cr 15%", "motion": "stretches Mn–O and Cr–O"}, {"frequency_cm-1": 522, "symmetry": "Eu (⊥ c)", "relative_intensity": 15, "raman_active": false, "kinetic_energy": "O 96%"}, {"frequency_cm-1": 530, "symmetry": "Eg", "relative_intensity": null, "raman_active": true, "kinetic_energy": "O 97%"}, {"frequency_cm-1": 534, "symmetry": "A2u (∥ c)", "relative_intensity": 4, "raman_active": false, "kinetic_energy": "O 96%", "motion": "stretches Cr–O"}, {"frequency_cm-1": 536, "symmetry": "A2g", "relative_intensity": null, "raman_active": false, "kinetic_energy": "O 97%", "motion": "stretches Mn–O and Cr–O"}, {"frequency_cm-1": 596, "symmetry": "Eu (⊥ c)", "relative_intensity": 0, "raman_active": false, "kinetic_energy": "O 93%", "motion": "stretches Mn–O"}, {"frequency_cm-1": 607, "symmetry": "A2u (∥ c)", "relative_intensity": 43, "raman_active": false, "kinetic_energy": "O 51%, Mn 29%, Cr 19%", "motion": "stretches Mn–O"}, {"frequency_cm-1": 619, "symmetry": "Eg", "relative_intensity": null, "raman_active": true, "kinetic_energy": "O 92%", "motion": "stretches Mn–O"}, {"frequency_cm-1": 654, "symmetry": "A1g", "relative_intensity": null, "raman_active": true, "kinetic_energy": "O 100%", "motion": "stretches Mn–O"}, {"frequency_cm-1": 656, "symmetry": "A1u", "relative_intensity": null, "raman_active": false, "kinetic_energy": "O 100%", "motion": "stretches Mn–O"}, {"frequency_cm-1": 688, "symmetry": "A1u", "relative_intensity": null, "raman_active": false, "kinetic_energy": "O 99%", "motion": "stretches Cr–O"}, {"frequency_cm-1": 708, "symmetry": "A1g", "relative_intensity": null, "raman_active": true, "kinetic_energy": "O 100%", "motion": "stretches Cr–O"}, {"frequency_cm-1": 732, "symmetry": "A2g", "relative_intensity": null, "raman_active": false, "kinetic_energy": "O 65%, Cr 18%, Mn 16%", "motion": "stretches Cr–O and Mn–O"}]}, "ground_state": {"method": "r²SCAN+U", "program": "dft", "energy_above_hull_meV_per_atom": 67, "magnetic_order": "ferromagnetic"}, "notes_on_the_results": {"notes": ["The Born charges, as means over directions and each element's atoms, are 5.00 for La, 3.80 for Mn, 5.74 for Cr and −2.42 for O. A line's dipole needn't follow from the mean Born charges, since their principal values run from 1.63 to 4.89 for Mn, from 3.82 to 6.70 for Cr and from −3.72 to −0.83 for O."]}, "run_times": {"this_property": ["r²SCAN+U finite-difference Γ-point phonons with their ground state (18 atoms, 256 k-points, spin-polarised): 4.4 min on 16 vCPUs (AMD EPYC).", "r²SCAN+U single point with Berry-phase polarisation, 10 runs (18 atoms, 256 k-points, spin-polarised): 14 s to 2.6 min each on 16 vCPUs, summing to 16 min.", "HSE06 single point (18 atoms, 48 k-points, spin-polarised): 2.0 min on 16 vCPUs (Intel Xeon).", "HSE06 DFPT permittivity and Born charges with their ground state (18 atoms, 48 k-points, further k-points of its own for the field's response, spin-polarised): 5.8 min on 32 vCPUs (Intel Xeon).", "Together these used 9.0 vCPU-hours."]}}